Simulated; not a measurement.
{"what": "the Al 2p, Zr 3d and O 1s XPS lines at a defect", "defect": "a vacancy of O", "place": "0.5 Å into the amorphous Al₂O₃ from interface 2, amorphous ZrO₂ over amorphous Al₂O₃", "stack": "amorphous ZrO₂ on amorphous Al₂O₃", "series": ["XPS lines: the O vacancy in a stack of amorphous ZrO₂ on amorphous Al₂O₃, by its depth at interface 2, amorphous ZrO₂ over amorphous Al₂O₃"], "model": "The clean cell has 250 atoms and is 11.0 × 11.0 Å in the plane. It repeats 12 Å of amorphous ZrO₂ and 11 Å of amorphous Al₂O₃, with no vacuum. The periodic stack has 12 Å of amorphous ZrO₂ and 11 Å of amorphous Al₂O₃, with two abrupt interfaces and no hydrogen. Both glasses were melted and quenched together, with walls to keep their cations from mixing, on the learned potential NEP89, and then annealed on the learned potential PET-MAD, while a restraint kept the layers from polarising along the normal. This one was chosen from 8 that r²SCAN relaxed, by their energies, gaps, built-in fields and odd coordinations. It was made with Hf, of which Zr then replaced all. r²SCAN aged it by keeping whichever of 294 local disturbances lowered it, and relaxed its atoms and its period at a fixed area. The glass rearranged a little on that replacement, with atoms moving by up to 1.3 Å. It is one model of many possible local structures.", "method": "XPS binding energies by ΔSCF in VASP 6.6.1, with plane waves to 420 eV and PAW potentials, in the screened hybrid HSE06, the meta-GGA r²SCAN and the GGA PBEsol, each self-consistent. A binding energy is the total energy with one core electron taken from one atom, less the ground state's, with the atoms held. The valence electrons relax about the hole. The hole is spherical and has no spin, and the other core electrons are frozen, so there are no multiplets, spin–orbit splittings, satellites or widths. The structures were relaxed beforehand in our DFT code's HSE06. The runs have the one k-point (¼, ¼, ¼). The electron leaves the cell, and the hole's periodic images are removed by this study's own solution of Komsa and Pasquarello's model, with the layers' calculated optical permittivities. That leaves a lone hole at its nearest interface, with the thick layer on each side going on for ever, and with any layer of under 8.5 Å between them as it is. No layer has free carriers. The defect has the lowest form that a search found near its site, from starts that were built by rule or proposed by learned potentials. It's named as it was built, and its bonds show what it became. Only a few of the added and near atoms have a hole. Most near ones were picked for a bond to an added atom or for the largest change of their potential in our DFT code, so they aren't typical. Each charge has the spin that a search for lower electronic states found in our DFT code, and keeps it with the hole. Of the charges that stayed at the defect, those given are up to three that HSE06 has lowest as the Fermi level crosses the gap of amorphous ZrO₂, with the one at its top, and the neutral one of a bare O vacancy. None under −4 was tried, and those over +4 only for some impurities and added protons. The defect's own images are removed by that model too, with static permittivities, and its cell is lined up with the clean stack at the far atoms. The PAW files are Al_GW, O and Zr_sv. VASP's warning from BRMIX comes once, as a charged cell's run starts from neutral atoms' densities, and is harmless there. Where mixing didn't settle, a run went on by direct minimisation, and any error from FEXCP is that first try's.", "known_errors": "Against measurements, this study's HSE06 values (r²SCAN's at metals) were off on average by 0.32 eV (28.4%) in 55 shifts of atoms at interfaces or defects (with the right sign in 50 of the 51 of 0.3 eV or more), 0.33 eV (12.1%) in 16 shifts between layers (with the right sign in 16 of the 16 of 0.3 eV or more) and 0.42 eV (42% of a typical shift of 1 eV) in 38 lines counted from another element's or from a metal's Fermi level. Our marks are 25% with nine right signs in ten for each of the first two groups, and 0.5 eV for the third. By those, the first misses. Without GeO₂'s values, whose miss led us to change Ge's PAW file, the first group was 0.29 eV (26.6%) off, and the first misses. 49 more measured values have no calculated one. A measured peak's assignment to a bonding is itself often inferred, and some were measured on another shell, as Ga's and Ge's 3d. Of the shifts in the first two groups, O's 12 were 0.50 eV (32.1%) off. As a test of the frozen core, HSE06's shifts between gas molecules were set against all-electron ΔSCF in PySCF: Al 2p was, on average over 2 shifts, 0.15 eV (12%) off; Zr 3d was, in one shift, 0.09 eV (4%) too large; O 1s was, on average over 15 shifts, 0.02 eV (1%) off. In r²SCAN, a cell of twice the area moved six shifts in three clean stacks by up to 0.04 eV (4% of a shift of 1 eV), and a 4 × 4 mesh of k-points by up to 0.01. A shift between two layers includes this model's interface dipole. Its error can only be judged from the band offsets, which have the functional's own error too. Over this study's defects the size checks average 0.02, 0.03 and 0.07 eV at charges 0, ±1 and ±2 (about 9, 3 and 6% of the initial-state changes), though far-reaching forms have none. At ±3 and ±4, where few have one, the correction for the defect's images averages 0.4 eV (25%). No higher charge has one, so those are the least sure. ", "notes": ["With the defect in charge +2, 7 bonds beyond the defect's own atoms have formed or broken, so the changes include a rearrangement of the stack.", "In HSE06, r²SCAN and PBEsol the hole on Al170 in charge +1 moves the unpaired electrons among the defect's atoms, which is counted in its screening, though sudden photoemission need not do that.", "An unpaired electron splits the lines of the atoms that it lies on, and the values are of the mean."], "conventions": "A shift is positive where the binding energy is higher, and counts from a layer's mean line in the clean stack: Al 2p from that of the amorphous Al₂O₃ and Zr 3d and O 1s from that of the amorphous ZrO₂. A mean line is that of the layer's regular inner atoms, with their mean initial state and the mean screening of up to three of them. A shift's initial-state part is that of the core's Kohn–Sham level in the ground state, and its final-state part is the rest, which comes from how the hole is screened. Each binding energy is calculated as a difference from the same line in a gas, and put on an absolute scale by the measured Al 2p at 79.33 eV in Al(C₅H₇O₂)₃ (as given in Schaaf, Lawrence Berkeley Laboratory preprint LBL-4176, 1975, on an old scale that is probably about 0.2 eV low) and O 1s at 539.9 eV in H₂O (as given in Huang, J. Chem. Theory Comput., 20, 7990, 2024). A shift uses no measured value. The valence edge of amorphous ZrO₂ is its bulk's, at the layer's middle in the clean stack, in each functional's own bands, and a crystal's includes spin–orbit coupling. Its distance from this cell's last filled level is our DFT code's, with r²SCAN's for PBEsol. A measurement from the Fermi level is higher by that level's height over the edge. An IAO charge is an atom's charge in our DFT code's intrinsic atomic orbitals, in HSE06, without the hole. Atoms keep their numbers in the clean stack. A depth counts from the plane that divides two layers, which an interface's own atoms can lie on either side of. Interface 1 is amorphous ZrO₂ under amorphous Al₂O₃. Interface 2 is amorphous ZrO₂ over amorphous Al₂O₃. Added atoms follow the last. A change is an atom's binding energy with the defect, less its own in the clean stack. Places in Å count from the defect's centre, with z across the layers. In the model of the images the defect is three Gaussian charges of either sign, at that centre and 4 Å above and below it, which add up to its own and are fitted to the far atoms' levels. A size check is what a cell of twice the area, relaxed again, would add to a line's initial-state part, going by the potential at that atom in our DFT code's HSE06. The values don't include it.", "mean_lines_of_the_clean_stack": [{"line": "Zr 3d", "layer": "amorphous ZrO₂", "inner_atoms": 21, "of_which_a_hole_counts_in_the_mean": 3, "shift_eV": "the zero", "Zr 3d binding energy from the valence edge of amorphous ZrO₂, less that of gaseous ZrF₄ from the vacuum, eV": {"HSE06": -11.94, "r²SCAN": -11.14, "PBEsol": -10.84}, "standard_deviation_of_their_initial_state_shifts_in_PBEsol_eV": 0.17, "slope_of_the_layer's_initial_state_shifts_along_z_in_PBEsol_eV_per_nm": -0.05, "part of the line that is screening by the other layers, in the continuum model, eV": 0.04}, {"line": "O 1s", "layer": "amorphous ZrO₂", "inner_atoms": 39, "of_which_a_hole_counts_in_the_mean": 3, "shift_eV": "the zero", "O 1s binding energy from the valence edge of amorphous ZrO₂, eV": {"HSE06": 527.23, "r²SCAN": 527.95, "PBEsol": 528.38}, "standard_deviation_of_their_initial_state_shifts_in_PBEsol_eV": 0.19, "slope_of_the_layer's_initial_state_shifts_along_z_in_PBEsol_eV_per_nm": -0.05, "part of the line that is screening by the other layers, in the continuum model, eV": 0.04}, {"line": "Al 2p", "layer": "amorphous Al₂O₃", "inner_atoms": 23, "of_which_a_hole_counts_in_the_mean": 3, "shift_eV": "the zero", "Al 2p binding energy from the valence edge of amorphous ZrO₂, eV": {"HSE06": 71.8, "r²SCAN": 72.52, "PBEsol": 72.81}, "standard_deviation_of_their_initial_state_shifts_in_PBEsol_eV": 0.24, "slope_of_the_layer's_initial_state_shifts_along_z_in_PBEsol_eV_per_nm": -0.32, "part of the line that is screening by the other layers, in the continuum model, eV": -0.06}, {"line": "O 1s", "layer": "amorphous Al₂O₃", "inner_atoms": 39, "of_which_a_hole_counts_in_the_mean": 3, "shift_eV": {"HSE06": 0.86, "r²SCAN": 0.94, "PBEsol": 0.85}, "O 1s binding energy from the valence edge of amorphous ZrO₂, eV": {"HSE06": 528.09, "r²SCAN": 528.88, "PBEsol": 529.23}, "standard_deviation_of_their_initial_state_shifts_in_PBEsol_eV": 0.44, "slope_of_the_layer's_initial_state_shifts_along_z_in_PBEsol_eV_per_nm": -0.32, "part of the line that is screening by the other layers, in the continuum model, eV": -0.08}], "the_same_atoms_in_the_clean_stack": [{"atom": "Al170", "place": "1.2 Å into the amorphous Al₂O₃ from interface 2", "bonds_angstrom": {"O202": 1.738, "O177": 1.752, "O233": 1.758, "O204": 1.764}, "iao_charge": 1.3, "Al 2p shift, eV": {"HSE06": -0.3, "r²SCAN": -0.34, "PBEsol": -0.31}, "parts_of_PBEsol's_shift_eV": {"initial_state": -0.11, "final_state": -0.2}}, {"atom": "Zr38", "place": "0.4 Å into the amorphous ZrO₂ from interface 2", "bonds_angstrom": {"O202": 2.02, "O219": 2.051, "O214": 2.07, "O86": 2.168, "O189": 2.257, "O120": 2.418, "O46": 2.428}, "iao_charge": 1.65, "Zr 3d shift, eV": {"HSE06": 0.41, "r²SCAN": 0.4, "PBEsol": 0.37}, "parts_of_PBEsol's_shift_eV": {"initial_state": 0.26, "final_state": 0.11}}, {"atom": "O235", "place": "3.1 Å into the amorphous Al₂O₃ from interface 2", "bonds_angstrom": {"Al147": 1.729, "Al151": 1.781, "Al139": 1.813}, "bond_angles_degrees": [95, 125, 130], "iao_charge": -0.92, "O 1s shift, eV": {"HSE06": 0.56, "r²SCAN": 0.61, "PBEsol": 0.58}, "parts_of_PBEsol's_shift_eV": {"initial_state": -0.83, "final_state": 1.41}}, {"atom": "O214", "place": "0.6 Å into the amorphous ZrO₂ from interface 2", "bonds_angstrom": {"Al144": 1.849, "Zr38": 2.07, "Zr10": 2.235, "Zr34": 2.52}, "iao_charge": -0.83, "O 1s shift, eV": {"HSE06": 0.59, "r²SCAN": 0.56, "PBEsol": 0.54}, "parts_of_PBEsol's_shift_eV": {"initial_state": 0.16, "final_state": 0.38}}], "with_the_defect": [{"charge": "+2", "net_spin_moment_mu_B": 0, "Fermi levels at which our DFT code's HSE06 has it lowest of the charges that stayed at the defect, in eV over the valence edge of amorphous ZrO₂ where that layer comes nearest, in a gap of 5.06 eV": [0.0, 2.94], "place": "0.5 Å into the amorphous Al₂O₃ from interface 2", "new_bonds_angstrom": {"O60–Al151": 2.17, "O98–Al151": 1.95, "O109–Al170": 1.77, "O115–Al126": 2.15, "Al144–O235": 1.83}, "broken_bonds_angstrom": {"Zr7–O109": 3.6, "Zr10–O214": 3.39, "Zr34–O214": 3.73, "Al144–O198": 3.29, "Al151–O235": 2.55}, "atoms_with_a_hole": [{"atom": "Al170", "which": "2.0 Å from the defect's centre", "place": "1.1 Å into the amorphous Al₂O₃ from interface 2", "bonds_angstrom": {"O204": 1.72, "O177": 1.74, "O233": 1.756, "O109": 1.769}, "iao_charge": 1.28, "Al 2p shift, eV": {"HSE06": 0.15, "r²SCAN": 0.08, "PBEsol": 0.05}, "parts_of_PBEsol's_shift_eV": {"initial_state": 0.31, "final_state": -0.26}, "change_eV": {"HSE06": 0.45, "r²SCAN": 0.41, "PBEsol": 0.36}, "parts_of_PBEsol's_change_eV": {"initial_state": 0.42, "final_state": -0.06}, "size_check_eV": 0.04}, {"atom": "Zr38", "which": "2.1 Å from the defect's centre", "place": "0.4 Å into the amorphous ZrO₂ from interface 2", "bonds_angstrom": {"O214": 1.943, "O219": 2.077, "O86": 2.15, "O120": 2.241, "O189": 2.268, "O46": 2.369}, "iao_charge": 1.65, "Zr 3d shift, eV": {"HSE06": 0.9, "r²SCAN": 0.87, "PBEsol": 0.8}, "parts_of_PBEsol's_shift_eV": {"initial_state": 0.75, "final_state": 0.05}, "change_eV": {"HSE06": 0.49, "r²SCAN": 0.46, "PBEsol": 0.44}, "parts_of_PBEsol's_change_eV": {"initial_state": 0.49, "final_state": -0.05}, "size_check_eV": 0.06}, {"atom": "O235", "which": "4.0 Å from the defect's centre", "place": "2.8 Å into the amorphous Al₂O₃ from interface 2", "bonds_angstrom": {"Al147": 1.805, "Al144": 1.828, "Al139": 1.851}, "bond_angles_degrees": [117, 118, 120], "iao_charge": -0.89, "O 1s shift, eV": {"HSE06": 1.28, "r²SCAN": 1.32, "PBEsol": 1.26}, "parts_of_PBEsol's_shift_eV": {"initial_state": 0.11, "final_state": 1.15}, "change_eV": {"HSE06": 0.72, "r²SCAN": 0.71, "PBEsol": 0.69}, "parts_of_PBEsol's_change_eV": {"initial_state": 0.94, "final_state": -0.25}, "size_check_eV": 0.07}, {"atom": "O214", "which": "1.5 Å from the defect's centre", "place": "0.4 Å into the amorphous Al₂O₃ from interface 2", "bonds_angstrom": {"Al144": 1.751, "Zr38": 1.943}, "bond_angles_degrees": [177], "iao_charge": -0.79, "O 1s shift, eV": {"HSE06": 0.59, "r²SCAN": 0.63, "PBEsol": 0.54}, "parts_of_PBEsol's_shift_eV": {"initial_state": 0.21, "final_state": 0.33}, "change_eV": {"HSE06": 0.0, "r²SCAN": 0.07, "PBEsol": -0.01}, "parts_of_PBEsol's_change_eV": {"initial_state": 0.06, "final_state": -0.07}, "size_check_eV": 0.06}], "near_atoms_angstrom": {"O214": [1.45, 0.21, 0.06], "Al170": [-1.88, -0.29, -0.67], "O109": [-1.72, -0.1, 1.08], "Zr38": [1.08, -1.52, 0.86], "Al144": [1.78, 1.73, -0.75], "O225": [0.2, 2.41, -1.22], "O233": [-1.58, -0.08, -2.39], "O120": [0.09, -2.82, -0.68], "O219": [0.7, -1.06, 2.84], "O177": [-2.97, 1.06, -0.71], "O46": [-0.83, -2.72, 1.58], "O204": [-2.76, -1.77, -0.6], "O198": [1.04, 2.03, 2.44], "O62": [-1.41, 3.1, 0.96], "Zr30": [-2.83, 1.78, 1.2], "O112": [0.67, 0.74, -3.46], "O189": [3.13, -1.97, -0.01], "O235": [2.57, 2.01, -2.37]}, "PBEsol's initial-state changes of the near atoms' lines, with no hole, eV": {"O214 1s": 0.06, "Al170 2p": 0.42, "Zr38 3d": 0.49, "Al144 2p": -0.17, "O225 1s": 0.3, "O233 1s": 0.72, "O120 1s": 0.57, "O219 1s": 0.26, "O177 1s": 0.33, "O46 1s": 0.35, "O204 1s": 0.01, "O198 1s": -0.09, "O62 1s": 0.39, "Zr30 3d": 0.58, "O112 1s": 0.47, "O189 1s": 0.17}}, {"charge": "+1", "net_spin_moment_mu_B": 1, "hirshfeld_spins_in_dft's_HSE06": {"Zr38": 0.38, "Al170": 0.3}, "Fermi levels at which our DFT code's HSE06 has it lowest of the charges that stayed at the defect, in eV over the valence edge of amorphous ZrO₂ where that layer comes nearest, in a gap of 5.06 eV": [2.96, 3.12], "place": "0.5 Å into the amorphous Al₂O₃ from interface 2", "new_bonds_angstrom": {"O109–Al170": 1.95}, "broken_bonds_angstrom": {"Zr7–O109": 3.23, "Zr34–O214": 2.99}, "atoms_with_a_hole": [{"atom": "Al170", "which": "1.8 Å from the defect's centre", "place": "1.0 Å into the amorphous Al₂O₃ from interface 2", "bonds_angstrom": {"O204": 1.763, "O177": 1.765, "O233": 1.836, "O109": 1.951, "Zr38": 3.198}, "iao_charge": 1.03, "Al 2p shift, eV": {"HSE06": -0.68, "r²SCAN": -0.73, "PBEsol": -0.65}, "parts_of_PBEsol's_shift_eV": {"initial_state": 0.09, "final_state": -0.74}, "change_eV": {"HSE06": -0.37, "r²SCAN": -0.4, "PBEsol": -0.34}, "parts_of_PBEsol's_change_eV": {"initial_state": 0.19, "final_state": -0.53}, "size_check_eV": -0.06}, {"atom": "Zr38", "which": "2.0 Å from the defect's centre", "place": "0.4 Å into the amorphous ZrO₂ from interface 2", "bonds_angstrom": {"O214": 2.002, "O219": 2.043, "O86": 2.141, "O189": 2.338, "O46": 2.38, "O120": 2.395, "Al170": 3.198}, "iao_charge": 1.52, "Zr 3d shift, eV": {"HSE06": 0.07, "r²SCAN": 0.17, "PBEsol": 0.21}, "parts_of_PBEsol's_shift_eV": {"initial_state": 0.51, "final_state": -0.3}, "change_eV": {"HSE06": -0.34, "r²SCAN": -0.23, "PBEsol": -0.15}, "parts_of_PBEsol's_change_eV": {"initial_state": 0.25, "final_state": -0.4}, "size_check_eV": -0.03}, {"atom": "O235", "which": "4.3 Å from the defect's centre", "place": "3.0 Å into the amorphous Al₂O₃ from interface 2", "bonds_angstrom": {"Al147": 1.73, "Al151": 1.792, "Al139": 1.825}, "bond_angles_degrees": [94, 126, 129], "iao_charge": -0.92, "O 1s shift, eV": {"HSE06": 0.6, "r²SCAN": 0.64, "PBEsol": 0.62}, "parts_of_PBEsol's_shift_eV": {"initial_state": -0.76, "final_state": 1.38}, "change_eV": {"HSE06": 0.04, "r²SCAN": 0.04, "PBEsol": 0.04}, "parts_of_PBEsol's_change_eV": {"initial_state": 0.07, "final_state": -0.03}, "size_check_eV": 0.06}, {"atom": "O214", "which": "2.1 Å from the defect's centre", "place": "0.4 Å into the amorphous ZrO₂ from interface 2", "bonds_angstrom": {"Al144": 1.764, "Zr38": 2.002, "Zr10": 2.391}, "bond_angles_degrees": [94, 99, 135], "iao_charge": -0.82, "O 1s shift, eV": {"HSE06": 0.9, "r²SCAN": 0.89, "PBEsol": 0.84}, "parts_of_PBEsol's_shift_eV": {"initial_state": 0.46, "final_state": 0.38}, "change_eV": {"HSE06": 0.31, "r²SCAN": 0.34, "PBEsol": 0.29}, "parts_of_PBEsol's_change_eV": {"initial_state": 0.31, "final_state": -0.02}, "size_check_eV": -0.03}], "near_atoms_angstrom": {"Al170": [-1.67, -0.35, -0.56], "Zr38": [0.97, -1.47, 0.86], "O214": [1.9, 0.31, 0.86], "O109": [-2.03, -0.1, 1.35], "Al144": [1.42, 1.97, 0.5], "O225": [0.41, 2.43, -0.9], "O233": [-1.59, -0.21, -2.38], "O177": [-2.56, 1.17], "O120": [-0.02, -2.92, -0.77], "O219": [0.62, -1.05, 2.83], "O46": [-0.96, -2.7, 1.54], "O198": [0.97, 2.18, 2.22], "O204": [-2.79, -1.72, -0.51], "O112": [0.79, 0.71, -3.29], "Zr30": [-2.82, 1.79, 1.26], "O62": [-1.38, 3.14, 1.06], "O189": [3.08, -1.94, -0.01], "O235": [2.67, 2.09, -2.58]}, "PBEsol's initial-state changes of the near atoms' lines, with no hole, eV": {"Al170 2p": 0.19, "Zr38 3d": 0.25, "O214 1s": 0.31, "O109 1s": 0.25, "Al144 2p": -0.27, "O225 1s": 0.35, "O233 1s": -0.1, "O177 1s": -0.09, "O120 1s": 0.19, "O219 1s": 0.19, "O46 1s": 0.16, "O198 1s": 0.24, "O204 1s": -0.23, "O112 1s": 0.05, "Zr30 3d": 0.17, "O62 1s": 0.17, "O189 1s": 0.05}}, {"charge": "0", "net_spin_moment_mu_B": 0, "Fermi levels at which our DFT code's HSE06 has it lowest of the charges that stayed at the defect, in eV over the valence edge of amorphous ZrO₂ where that layer comes nearest, in a gap of 5.06 eV": [3.13, 5.06], "place": "0.5 Å into the amorphous Al₂O₃ from interface 2", "new_bonds_angstrom": {"Zr9–O237": 2.28}, "broken_bonds_angstrom": {"Zr36–O237": 3.11, "O86–Al161": 2.78}, "atoms_with_a_hole": [{"atom": "Al170", "which": "1.6 Å from the defect's centre", "place": "1.2 Å into the amorphous Al₂O₃ from interface 2", "bonds_angstrom": {"O233": 1.814, "O177": 1.815, "O204": 1.819, "Zr38": 2.89}, "iao_charge": 0.73, "Al 2p shift, eV": {"HSE06": -1.52, "r²SCAN": -1.58, "PBEsol": -1.4}, "parts_of_PBEsol's_shift_eV": {"initial_state": -0.58, "final_state": -0.82}, "change_eV": {"HSE06": -1.22, "r²SCAN": -1.24, "PBEsol": -1.08}, "parts_of_PBEsol's_change_eV": {"initial_state": -0.47, "final_state": -0.61}, "size_check_eV": -0.03}, {"atom": "Zr38", "which": "1.8 Å from the defect's centre", "place": "0.3 Å into the amorphous ZrO₂ from interface 2", "bonds_angstrom": {"O214": 2.003, "O219": 2.008, "O86": 2.192, "O120": 2.44, "O189": 2.472, "O46": 2.639, "Al170": 2.89}, "iao_charge": 1.4, "Zr 3d shift, eV": {"HSE06": -0.49, "r²SCAN": -0.4, "PBEsol": -0.28}, "parts_of_PBEsol's_shift_eV": {"initial_state": -0.03, "final_state": -0.25}, "change_eV": {"HSE06": -0.91, "r²SCAN": -0.8, "PBEsol": -0.65}, "parts_of_PBEsol's_change_eV": {"initial_state": -0.29, "final_state": -0.36}, "size_check_eV": -0.01}, {"atom": "O235", "which": "4.3 Å from the defect's centre", "place": "3.1 Å into the amorphous Al₂O₃ from interface 2", "bonds_angstrom": {"Al147": 1.727, "Al151": 1.787, "Al139": 1.827}, "bond_angles_degrees": [94, 127, 129], "iao_charge": -0.92, "O 1s shift, eV": {"HSE06": 0.56, "r²SCAN": 0.6, "PBEsol": 0.57}, "parts_of_PBEsol's_shift_eV": {"initial_state": -0.81, "final_state": 1.38}, "change_eV": {"HSE06": 0.0, "r²SCAN": -0.01, "PBEsol": -0.01}, "parts_of_PBEsol's_change_eV": {"initial_state": 0.02, "final_state": -0.03}, "size_check_eV": 0.04}, {"atom": "O214", "which": "2.2 Å from the defect's centre", "place": "0.3 Å into the amorphous ZrO₂ from interface 2", "bonds_angstrom": {"Al144": 1.77, "Zr38": 2.003, "Zr10": 2.468, "Zr34": 2.72}, "iao_charge": -0.82, "O 1s shift, eV": {"HSE06": 0.76, "r²SCAN": 0.75, "PBEsol": 0.72}, "parts_of_PBEsol's_shift_eV": {"initial_state": 0.35, "final_state": 0.37}, "change_eV": {"HSE06": 0.17, "r²SCAN": 0.2, "PBEsol": 0.18}, "parts_of_PBEsol's_change_eV": {"initial_state": 0.2, "final_state": -0.02}, "size_check_eV": -0.03}], "near_atoms_angstrom": {"Al170": [-1.42, -0.47, -0.69], "Zr38": [0.9, -1.39, 0.78], "O214": [2.01, 0.28, 0.79], "Al144": [1.43, 1.91, 0.44], "O225": [0.42, 2.44, -0.94], "O177": [-2.43, 1.04, -0.57], "O219": [0.41, -0.88, 2.66], "O233": [-1.59, -0.25, -2.48], "O120": [-0.06, -2.98, -0.8], "O198": [0.94, 2.14, 2.15], "O109": [-2.56, -0.04, 1.91], "O204": [-2.79, -1.64, -0.47], "O46": [-1.21, -2.8, 1.49], "O112": [0.81, 0.69, -3.31], "O62": [-1.37, 3.13, 1.05], "Zr30": [-2.86, 1.81, 1.24], "Al151": [0.91, 2.38, -2.69], "O235": [2.67, 2.09, -2.6]}, "PBEsol's initial-state changes of the near atoms' lines, with no hole, eV": {"Al170 2p": -0.47, "Zr38 3d": -0.29, "O214 1s": 0.2, "Al144 2p": -0.35, "O225 1s": 0.19, "O177 1s": -0.03, "O219 1s": 0.03, "O233 1s": -0.18, "O120 1s": 0.05, "O198 1s": 0.12, "O109 1s": -0.04, "O204 1s": -0.26, "O46 1s": -0.17, "O112 1s": 0.01, "O62 1s": -0.01, "Zr30 3d": -0.05, "Al151 2p": 0.12}}], "agreement_of_the_functionals_on_the_changes": {"margin": 0.1, "all methods": {"on_each_atom's_sign": {"agree": 9, "disagree": 0, "too_close_to_tell": 3}, "on_each_pair's_order": {"agree": 60, "disagree": 0, "too_close_to_tell": 6}}, "r²SCAN against HSE06": {"on_each_atom's_sign": {"agree": 9, "disagree": 0, "too_close_to_tell": 3}, "on_each_pair's_order": {"agree": 60, "disagree": 0, "too_close_to_tell": 6}, "mean_difference": 0.0175, "mean_absolute_difference_as_percent_of_the_mean_size": 9.8, "mean_absolute_difference_in_changes_between_atoms_as_percent_of_their_mean_size": 9.2}, "PBEsol against HSE06": {"on_each_atom's_sign": {"agree": 9, "disagree": 0, "too_close_to_tell": 3}, "on_each_pair's_order": {"agree": 60, "disagree": 0, "too_close_to_tell": 6}, "mean_difference": 0.035, "mean_absolute_difference_as_percent_of_the_mean_size": 16.7, "mean_absolute_difference_in_changes_between_atoms_as_percent_of_their_mean_size": 17.3}}, "median minutes for one hole on 32 CPUs, with each functional starting from the last one's orbitals": {"PBEsol": 3.0, "r²SCAN": 4.1, "HSE06": 26.6}, "run_times": ["single points of the ground state in VASP, in PBEsol, then r²SCAN, then HSE06, 4 runs (249 to 250 atoms): 2,173 to 7,931 s each on 32 vCPUs (AMD EPYC, Intel Xeon).", "single points with a core hole in VASP, in PBEsol, then r²SCAN, then HSE06, 28 runs (249 to 250 atoms): 1,356 to 6,634 s each on 32 vCPUs (AMD EPYC, Intel Xeon).", "single points with a core hole in VASP, in PBEsol, then r²SCAN, 3 runs (249 atoms): 536 to 847 s each on 32 vCPUs (AMD EPYC)."]}